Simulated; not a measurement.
{"fragment": "AlHI", "formula": "AlHI", "face": "γ-TiAl(110)", "about": "Part of a network of reactions for the thermal atomic layer deposition of TiAl on itself. The slab was cut from the crystal at rev-vdW-DF2's lattice (a = 2.808, c = 4.064 Å), and is 8.4 Å thick, with its lowest 57% of atoms held and Al outermost. Its indices are those of the usual four-atom cell, whose a is √2 times that one. In rev-vdW-DF2 it had the lowest surface energy, by only 1 to 3%, of 8 endings of 5 low-index faces that aren't polar, each in its smallest cell, at chemical potentials midway between those of the film's equilibria with its two neighbouring solids. In rev-vdW-DF2's tests of this slab with Cl, CO and an adatom, a finer k-mesh than the energies' moved an energy of adsorption by up to 0.02 eV (1.3%), a wider cell (where the site was the same) by 0.02 eV (1.4%), and more held layers by 0.09 eV (6.0%), where the percentages are of those energies' mean size. The film is taken to be this form of the crystal, though it may grow in another, or be amorphous. The clean slab has no moment in rev-vdW-DF2, but r²SCAN+rVV10 has a magnetic state that is 5 meV an atom lower, which isn't used.", "method": "Plane-wave PAW DFT. rev-vdW-DF2 made the structures and vibrations, from starts that learned potentials proposed, and r²SCAN+rVV10, optB88-vdW and RPBE are single points on those structures. optB88-vdW is close kin to rev-vdW-DF2, so their agreement shows little, and RPBE has no dispersion, so it binds large fragments too weakly. A star marks what is adsorbed. Each fragment is alone in its cell on a clean face, where a film that grows is crowded and rough. Energies are electronic, with no zero-point energy unless they say so. The slab is Al48Ti36, with its lowest 48 atoms held, in a cell of 1.37 nm² by 25 Å, with a dipole correction. Its k-mesh is 2×2 shifted for structures and 3×3 for energies, which are extrapolated from a Gaussian smearing of 0.2 eV. Each energy had a search for lower electronic states. rev-vdW-DF2's also tested for a magnet, and the other methods have spin only where it found one. Free molecules and solids were relaxed in rev-vdW-DF2 too, in cells and meshes of their own, and each method has one cutoff for them and the slab. Atoms count as bonded within 1.22 times the sum of their covalent radii plus 0.1 Å, and hollows of different stacking aren't told apart. Wavenumbers are with the slab held still, so by the reduced mass the stretch of a bond to one of its atoms is too low, by up to about half where that atom is much the lighter.", "search": "The learned potential PET-MAD relaxed 40 starts, which were made by docking it at random sites. It then tried 16 changes to the lowest. Another learned potential relaxed 96 more starts. DFT relaxed 5 of the proposed structures.", "known_errors": ["Against 9 binding energies of H, O and small molecules on Ru, Rh and Ir, derived from measurements, the mean absolute error was 0.33 eV (29% of the mean size) in rev-vdW-DF2, 0.49 (43%) in r²SCAN+rVV10, 0.33 (29%) in optB88-vdW and 0.29 (25%) in RPBE. In rev-vdW-DF2, all of them were too strong. RPBE's error is mostly that of NH₃ and two alkanes, which it binds too weakly or not at all. In rev-vdW-DF2, 7 differences between them of over 0.2 eV (0.61 on average) were 25% off, and 100% had the right sign. So rev-vdW-DF2 missed our pass mark (0.2 eV and 25%, with differences under 50% off and 85% right in sign). Trends between faces are barely tested. No measured case had a halogen, a precursor or a large ligand, or was on Mo or a compound.", "In all 26 whole reactions that were checked against tabulated enthalpies (of metal halides, carbonyls and RuO₄), all four methods put the way from the gaseous precursor to the film too far uphill, by a mean 1.6 to 1.9 eV a molecule (47% to 57% of the mean size). Their spread doesn't show this error, and how it's shared among the steps is unknown.", "A random 75 early fragments were searched again, about three times as hard and from another seed. In rev-vdW-DF2 that found a state over 0.1 eV lower (3% of a mean formation energy) in 6 of them, by at most 0.8 eV. The larger ones among them had had about 50 to 65 starts on PET-MAD, where later ones have 112."], "first_starts_that_became_something_else_on_PET-MAD": {"AlI* + H*": 14, "AlH* + I*": 3}, "formation_energy_eV": {"reaction": "Al(solid) + HI(g) → AlHI*", "rev-vdW-DF2": -2.03, "r²SCAN+rVV10": -2.18, "optB88-vdW": -2.15, "RPBE": -1.67, "range": "0.51 eV, 25% of their mean size (0.15 eV without RPBE)", "signs": "agree"}, "in_rev-vdW-DF2": {"bonded": "Al to 4 Al and 1 Ti; H to 1 Al", "bonds_to_the_slab_Å": {"Al1–Al(s)": [2.58, 2.8, 2.89, 3.11], "Al1–Ti(s)": [2.6], "H2–Al(s)": [1.76]}, "own_bonds_Å": {"Al1–H2": 1.79, "Al1–I3": 2.54}, "bader_charge_e": -0.8, "bader_charges_e": {"Al1": 0.78, "H2": -0.87, "I3": -0.7}, "work_function_eV": {"clean": 4.29, "with_it": 4.62}, "d_band_centre_of_the_bonded_atoms_when_clean_eV": 1.13, "largest_move_of_a_slab_atom_Å": 0.25, "wavenumbers_cm-1": "14 24 90 137 228 382 511 1064 1267", "poses_and_their_eV_above_it_on_the_structures_mesh": [["Al to 4 Al and 1 Ti; H to 1 Al", 0.0], ["Al to 4 Al and 1 Ti; I to 1 Al", 0.09]], "structure_Å": "Al1 0.00 0.00 1.24; H2 -1.44 -0.92 1.79; I3 1.06 0.57 3.48; Ti(s) 0.17 0.36 -1.32; Al(s) -2.08 -1.08 0.15; Al(s) 2.29 -1.04 0.01; Al(s) -1.92 1.75 -0.02; Al(s) 2.24 1.76 0.00"}, "doubts": ["Some of these results are doubtful; see the notes after them."], "notes_on_the_results": {"doubts": ["In DFT 1 of its 5 starts didn't stay whole, and the lowest of those became AlI* + H*, so this minimum may be a high and short-lived one, whose energy is no guide to how strongly the face binds it."]}, "run_times": ["a search for a fragment's poses with the learned potential PET-MAD (87 atoms): 263 s on 16 vCPUs (Intel Xeon).", "relaxations with a learned potential, and not DFT (87 atoms): 17 s on one shared H100.", "rev-vdW-DF2 relaxation of a slab, 6 runs (84 to 87 atoms): 24 to 243 s each on 16 vCPUs (AMD EPYC, Intel Xeon).", "rev-vdW-DF2 single point on a slab, with a search for lower electronic states, 4 runs (84 to 87 atoms): 22 to 818 s each on 16 vCPUs (AMD EPYC, Intel Xeon).", "r²SCAN+rVV10 single point on a slab, with a search for lower electronic states, 2 runs (84 to 87 atoms): 85 to 257 s each on 16 vCPUs (AMD EPYC, Intel Xeon).", "optB88-vdW single point on a slab, with a search for lower electronic states, 2 runs (84 to 87 atoms): 35 to 45 s each on 16 vCPUs (AMD EPYC).", "RPBE single point on a slab, with a search for lower electronic states, 2 runs (84 to 87 atoms): 26 to 38 s each on 16 vCPUs (AMD EPYC).", "rev-vdW-DF2 force constants of an adsorbate by finite differences in the DFT code (87 atoms): 576 s on 16 vCPUs (AMD EPYC)."]}